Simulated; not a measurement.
{"formula": "Cu2CdSiS4", "space_group": "Pmn2_1", "property": "electric field gradients and quadrupole couplings", "method": {"name": "r²SCAN", "program": "dft", "known_error": "In our tests on 74 crystals, 83 quadrupole couplings of various elements lay typically 10% from the measured ones, and within 25% four times in five, though small ones can be far off."}, "notes": ["The gradients are for atoms at rest. Vzz is the tensor's principal value of largest size. A coupling is the size of eQVzz/h, for the isotope's tabulated quadrupole moment Q (Stone, IAEA, INDC(NDS)-0833, 2021). A site's number counts its element's sites in the structure's order.", "The remaining notes are on the crystal's structure and ground state.", "r²SCAN puts Cu's and Ag's filled d levels too high, so such a compound's gap is typically 0.6 to 1.1 eV too narrow, and can close."], "caution": "Some of these results are doubtful; see the notes after them.", "structure": {"cell": {"a": 7.61, "b": 6.439, "c": 6.241}, "sites": [["Cu", "4b", 0.2485, 0.1752, 0], ["Cd", "2a", 0, 0.3469, 0.4969], ["Si", "2a", 0, 0.6809, 0.9934], ["S", "2a", 0, 0.3589, 0.9041], ["S", "2a", 0, 0.7086, 0.3359], ["S", "4b", 0.2238, 0.8405, 0.8653]], "relaxed_in": "r²SCAN", "starting_structure": "a calculated one from the Materials Project"}, "values": {"sites": {"Cu": {"Vzz_1e21_V_per_m2": 1.44, "asymmetry": 0.66, "Vzz_axis": "at 36° to its shortest bond (to S)", "isotope": "63Cu", "quadrupole_coupling_size_MHz": 7.64, "highest_NQR_line_MHz": 4.08}, "Cd": {"Vzz_1e21_V_per_m2": 3.0, "asymmetry": 0.12}, "Si": {"Vzz_1e21_V_per_m2": 0.108, "asymmetry": 0.82}, "S1": {"Vzz_1e21_V_per_m2": 8.73, "asymmetry": 0.45, "isotope": "33S", "quadrupole_coupling_size_MHz": 14.7, "highest_NQR_line_MHz": 7.57}, "S2": {"Vzz_1e21_V_per_m2": 10.0, "asymmetry": 0.14, "isotope": "33S", "quadrupole_coupling_size_MHz": 16.9, "highest_NQR_line_MHz": 8.45}, "S3": {"Vzz_1e21_V_per_m2": 8.48, "asymmetry": 0.32, "isotope": "33S", "quadrupole_coupling_size_MHz": 14.2, "highest_NQR_line_MHz": 7.24}}}, "ground_state": {"method": "r²SCAN", "program": "dft", "energy_above_hull_meV_per_atom": 0, "magnetic_order": "none"}, "notes_on_the_results": {"notes": ["By Löwdin's projections, Cu's d orbitals hold 9.83 electrons, and dxy + dx²−y² − (dxz + dyz)/2 − dz² is +0.01, with z along the axis of Vzz. These counts move charge from anions to cations, so they compare only between sites with like neighbours, and to about 0.03 electron. A positive imbalance makes Vzz more positive, but uneven p orbitals, which aren't counted, often outweigh it.", "Where the asymmetry is near 1, Vzz's sign and axis say little."]}, "run_times": {"this_property": ["r²SCAN single point with electric field gradients (16 atoms, 120 k-points): 24 s on 4 vCPUs (AMD EPYC).", "r²SCAN single point (16 atoms, 120 k-points): 41 s on 4 vCPUs (AMD EPYC).", "Together these used 4.3 vCPU-minutes."]}}